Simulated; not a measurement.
{"formula": "Tl2BaZnF6", "space_group": "R-3", "property": "spin–orbit splittings at the band edges", "method": {"name": "r²SCAN with spin–orbit coupling", "program": "dft", "known_error": "In our tests on 11 semiconductors with no atom heavier than tellurium, r²SCAN's split-off energies were typically 5% under the measured ones (in Carrier and Wei, arXiv:cond-mat/0403409), while its gaps are usually too narrow, and its spin splittings have had only one test against measurement (Sakano et al., arXiv:1205.3005)."}, "notes": ["The bands, and so the gap, were made self-consistent with spin–orbit coupling, with no atom moved.", "The crystal has an inversion, which with time reversal keeps every level twofold, so no band's spins are split.", "Coordinates of k are in the reciprocal axes of the conventional cell.", "The remaining notes are on the crystal's structure and ground state.", "Without spin–orbit coupling, the gap in r²SCAN of a halide of Tl or Pb is typically about 10% too narrow.", "With spin–orbit coupling a gap in r²SCAN is usually too narrow, so it needn't be nearer the real one than the gap without."], "structure": {"cell": {"a": 6.611, "c": 14.367}, "sites": [["Tl", "6c", 0, 0, 0.2669], ["Ba", "3a", 0, 0, 0], ["Zn", "3b", 0, 0, 0.5], ["F", "18f", 0.0617, 0.4586, 0.253]], "relaxed_in": "r²SCAN", "starting_structure": "a calculated one from the Alexandria database"}, "values": {"r²SCAN_gap_without_the_coupling_eV": 4.58, "r²SCAN_gap_with_the_coupling_eV": 4.4, "valence_top_at": "zone-boundary point k = (0, 0, 1.5)", "conduction_bottom_at": "zone-boundary point k = (0, 0.5, 1)", "valence_spin_splitting_meV": 0, "valence_spin_splitting_coefficient_α_eV_Å": 0, "conduction_spin_splitting_meV": 0, "conduction_spin_splitting_coefficient_α_eV_Å": 0}, "ground_state": {"method": "r²SCAN", "program": "dft", "energy_above_hull_meV_per_atom": 65, "magnetic_order": "none"}, "notes_on_the_results": {"notes": ["Without the coupling, neither edge is a threefold level that lies clear of the other bands, so no split-off energy is given."]}, "run_times": {"this_property": ["r²SCAN+SOC single point with band energies (10 atoms, 4×4×4 k-mesh, with a search for the band edges over many further k-points): 11 s on 16 vCPUs (Intel Xeon)."]}}